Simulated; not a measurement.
{"formula": "C6H12ClCuNO5", "space_group": "Cc", "property": "band gap", "method": {"name": "HSE06, without phonons or spin–orbit coupling", "program": "dft", "known_error": "In our tests on nine magnetic oxides of copper, HSE06's gap was always wider than the measured one, by 1.4 eV on average."}, "notes": ["The least direct gap is taken within one spin.", "HSE06's band edges were sought on its k-mesh, at points where the ground state's bands lie at or near their edges, and where its own levels pointed to a narrower gap. So a place that symmetry doesn't fix is usually taken from those bands, and is only rough.", "Excitations within a partly filled d shell can absorb light far below this gap.", "Coordinates of k are in the reciprocal axes of the conventional cell.", "The remaining notes are on the crystal's structure and ground state.", "r²SCAN binds monovalent Cu in oxides too weakly against divalent Cu and the metal, by about 0.1 eV for each Cu atom in our test against measurement. So it makes Cu₂O unstable against CuO and Cu, though the real one is stable. r²SCAN binds monovalent Cu in halides too weakly against divalent Cu and the metal, by 0.3 to 0.5 eV for each Cu atom in our tests against measurement. So it makes the real CuCl, CuBr and CuI unstable, and halides with less Cu too stable.", "r²SCAN+rVV10 can choose the wrong magnetic order, or give one to a crystal that really has none."], "caution": "The crystal's structure or ground state is in some doubt; see the notes after the results.", "structure": {"cell": {"a": 7.863, "b": 19.815, "c": 5.994, "beta": 109.52}, "sites": [["N", "4a", 0.0002, 0.116, -0.0005], ["H", "4a", 0.0062, 0.0771, 0.1142], ["H", "4a", 0.0468, 0.2309, 0.5459], ["H", "4a", 0.1638, 0.2454, 0.9618], ["H", "4a", 0.1844, 0.0745, 0.5814], ["H", "4a", 0.2342, 0.1966, 0.332], ["H", "4a", 0.2841, 0.0348, 0.0559], ["H", "4a", 0.3045, 0.2033, 0.8303], ["H", "4a", 0.3672, 0.3359, 0.7116], ["H", "4a", 0.3968, 0.0891, 0.9155], ["H", "4a", 0.4471, 0.0992, 0.5287], ["H", "4a", 0.4326, 0.1721, 0.2732], ["H", "4a", 0.4355, 0.2813, 0.5272], ["Cu", "4a", 0.3871, 0.4231, 0.1759], ["C", "4a", 0.1769, 0.1998, 0.8641], ["C", "4a", 0.1859, 0.1372, 0.0174], ["C", "4a", 0.1949, 0.3353, 0.3533], ["C", "4a", 0.2663, 0.0764, 0.9317], ["C", "4a", 0.2996, 0.1551, 0.2715], ["C", "4a", 0.3811, 0.3313, 0.5373], ["O", "4a", 0.0299, 0.1947, 0.6481], ["O", "4a", 0.0756, 0.2963, 0.3669], ["O", "4a", 0.1445, 0.0535, 0.706], ["O", "4a", 0.1686, 0.3789, 0.1867], ["O", "4a", 0.32, 0.0985, 0.4245], ["Cl", "4a", 0.2752, 0.4585, 0.8034]], "relaxed_in": "r²SCAN+rVV10", "starting_structure": "a measured one from the Crystallography Open Database"}, "values": {"band_gap_eV": 3.75, "gap_type": "between opposite spins", "valence_top_at": "near k = (0.37, 1, 0.07)", "conduction_bottom_at": "zone-boundary point k = (0.5, 0.5, 0)", "least_direct_gap_eV": 4.03, "least_direct_gap_at": "near k = (0.22, 1, 0.13)", "sizes_of_the_largest_moments_within_atomic_spheres_μB": {"Cu": 0.73}}, "ground_state": {"method": "r²SCAN+rVV10", "program": "dft", "energy_above_hull_meV_per_atom": 194, "band_gap_eV": 1.64, "magnetic_order": "ferromagnetic", "kind_of_order_is_decided_in_this_method": false}, "notes_on_the_results": {"notes": ["The valence top is in the majority spin, and the conduction bottom in the other.", "At their nearest, the two edges' k-points lie 0.19 Å⁻¹ apart.", "The remaining notes are on the crystal's structure and ground state.", "The magnetic order is undecided, since the lowest states are too close to rank with confidence."]}, "run_times": {"this_property": ["HSE06 single point with band energies (52 atoms, 24 k-points, bands at 3 k-points, spin-polarised): 9.5 min on 16 vCPUs (Intel Xeon)."]}}